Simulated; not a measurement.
{"formula": "Pd2Ag", "space_group": "C2/m", "property": "Bader charges", "method": {"name": "r²SCAN, with Bader's analysis of the density", "program": "our DFT code", "known_error": "In our tests on over 100 crystals, our DFT code's and VASP's mean charges of an element differed by 0.01 e in the median, and by about 0.3 e at most, in perchlorates, where our DFT code's match a calculation with all the electrons."}, "notes": ["A Bader charge is not an oxidation state: in a salt it's usually smaller, and in an alloy it also counts how the atoms share the space.", "Our own script averages the atoms' charges, and gives any maximum of the density on a bond between two like atoms of a non-metal or metalloid to those atoms.", "Electrons between the atoms, as in an electride, count as an atom's unless the density has a maximum there."], "caution": "The crystal's structure or ground state is in some doubt; see the notes after the results.", "structure": {"cell": {"a": 10.473, "b": 2.77, "c": 6.727, "beta": 105.3}, "sites": [["Pd", "4i", 0.1398, 0, 0.0236], ["Pd", "4i", 0.1998, 0, 0.6433], ["Ag", "4i", 0.4719, 0, 0.693]], "relaxed_in": "r²SCAN", "starting_structure": "a calculated one from the Alexandria database"}, "values": {"mean_charges_e": {"Pd": -0.07, "Ag": 0.14}, "mean_basin_volumes_Å3": {"Pd": 15.8, "Ag": 15.4}}, "ground_state": {"method": "r²SCAN", "program": "our DFT code", "energy_above_hull_meV_per_atom": 30, "magnetic_order": "none"}, "notes_on_the_results": {"notes": ["The remaining notes are on the crystal's structure and ground state.", "Another structure of this formula, one from Alexandria in space group I4/mmm, lies 18 meV per atom below the crystal."]}, "run_times": {"this_property": ["Our DFT code, r²SCAN single point with Bader charges (6 atoms, 972 k-points): 47 s on 4 vCPUs (Intel Xeon)."]}}